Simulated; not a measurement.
{"formula": "Sr2Pt4CuSn3", "space_group": "P-4m2", "property": "orbital make-up of the electronic states", "method": {"name": "r²SCAN, with Löwdin's projections of the states", "program": "our DFT code", "known_error": "In our tests on 61 crystals, our DFT code and VASP agreed within 0.05 eV on a centre and 1 point on a share nine times in ten, but another choice of orbitals often changes a share by 10 to 60% of itself, and typically moves a centre by 0.1 eV, or by 0.3 for an early metal's d and 0.7 for a metal's p."}, "notes": ["Our DFT code projects the states on free atoms' orbitals, made orthogonal by Löwdin's method, and our own script averages over energy, so counts and shares are approximate.", "A shell's centre is the mean energy of the middle 80% of its filled states, over all its element's atoms, and its marks are the means around their 10% and 90% points. Its count includes its share of the bonds, so a formally empty shell has one too.", "Energies are from the Fermi level, and states are counted down to −12 eV, or −17 for Sn 5s and Sn 5p. A shell may have gaps between its marks, so its centre is a mean and needn't be a level. Weight in a distant band can pull a mark far out, and the centre too.", "Densities of states are of both spins, and are converged to about 5%, except beside narrow peaks and in dips. Those at the Fermi level are averaged over about 0.1 eV, so beside a steep edge they take in its tail.", "The rest of the states lies in shells that aren't named, such as most elements' outer s, or in no orbital, as between the atoms. Most metals' empty p shells aren't projected on, so their neighbours' counts and shares take in part of that weight.", "The empty d shell of Sr is projected on for the shares, and not for the counts.", "The d shell of Sr is wide enough to take in part of the neighbours' states, so its weight at the Fermi level can be too high.", "These states are calculated without spin–orbit coupling, which would split Pt 5d and Sn 5p."], "structure": {"cell": {"a": 4.539, "c": 10.741}, "sites": [["Sr", "2g", 0, 0.5, 0.2563], ["Pt", "1a", 0, 0, 0], ["Pt", "1b", 0.5, 0.5, 0], ["Pt", "2g", 0, 0.5, 0.6256], ["Cu", "1c", 0.5, 0.5, 0.5], ["Sn", "1d", 0, 0, 0.5], ["Sn", "2g", 0, 0.5, 0.8706]], "relaxed_in": "r²SCAN", "starting_structure": "a calculated one from the Alexandria database"}, "values": {"filled_shells": {"Pt 5d": {"electrons_per_atom": 9.2, "centre_eV": -3.31, "lower_mark_eV": -4.7, "upper_mark_eV": -1.7}, "Cu 3d": {"electrons_per_atom": 9.8, "centre_eV": -2.28, "lower_mark_eV": -3.6, "upper_mark_eV": -1.4}, "Sn 5s": {"electrons_per_atom": 1.5, "centre_eV": -7.87, "lower_mark_eV": -9.4, "upper_mark_eV": -2.0}, "Sn 5p": {"electrons_per_atom": 3.0, "centre_eV": -3.38, "lower_mark_eV": -5.5, "upper_mark_eV": -0.5}}, "states_at_the_fermi_level_per_eV_per_atom": 0.46, "mean_states_per_eV_per_atom_in_ranges_from_the_fermi_level": {"−1.5 to 0 eV": 0.54, "−0.3 to 0 eV": 0.48, "0 to 0.3 eV": 0.49, "0 to 1.5 eV": 0.41}, "shares_at_the_fermi_level_percent": {"Sn 5p": 35, "Pt 5d": 28, "Sr 4d": 17, "Sn 5s": 4, "Cu 3d": 3, "the rest": 13}, "states_at_the_fermi_level_per_eV_per_atom_of_its_element": {"Sr 4d": 0.39, "Pt 5d": 0.32, "Cu 3d": 0.14, "Sn 5s": 0.057, "Sn 5p": 0.55}}, "ground_state": {"method": "r²SCAN", "program": "our DFT code", "energy_above_hull_meV_per_atom": 44, "magnetic_order": "none"}, "notes_on_the_results": {"notes": ["Within 1.5 eV of the Fermi level the density of states, per eV and atom and averaged over about 0.1 eV, is highest (1.00) at the lower end of that range. Within 1.5 eV of the Fermi level it is lowest (0.33) at +0.80 eV."]}, "run_times": {"this_property": ["Our DFT code, r²SCAN single point with density of states, 2 runs (10 atoms, 256 k-points, 1,350-point k-mesh for the density of states): 42 to 43 s each on 16 vCPUs (AMD EPYC).", "Of these, the runs added for the analysis of the shells (methods run: r²SCAN) used 11 vCPU-minutes.", "Of these, the runs added for the analysis of the Fermi level (methods run: r²SCAN) used 11 vCPU-minutes.", "A calculation may also rest on runs that weren't added for it."]}}